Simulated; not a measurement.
{"formula": "BaSr2LaIn4", "space_group": "R-3m", "property": "electric field gradients and quadrupole couplings", "method": {"name": "r²SCAN", "program": "dft", "known_error": "In our tests on 74 crystals, 83 quadrupole couplings of various elements lay typically 10% from the measured ones, and within 25% four times in five, though small ones can be far off."}, "notes": ["The gradients are for atoms at rest. Vzz is the tensor's principal value of largest size. A coupling is the size of eQVzz/h, for the isotope's tabulated quadrupole moment Q (Stone, IAEA, INDC(NDS)-0833, 2021). A site's number counts its element's sites in the structure's order.", "Spin–orbit coupling is left out, which can move the gradients at and beside In. In our tests it moved some heavy elements' by next to nothing, and Bi's in Bi₂Se₃ by over half."], "caution": "Some of these results are doubtful; see the notes after them.", "values": {"sites": {"Ba": {"Vzz_1e21_V_per_m2": 0.51, "asymmetry": 0.0, "isotope": "137Ba", "quadrupole_coupling_size_MHz": 2.89, "highest_NQR_line_MHz": 1.45}, "Sr": {"Vzz_1e21_V_per_m2": 1.25, "asymmetry": 0.0, "isotope": "87Sr", "quadrupole_coupling_size_MHz": 9.23, "highest_NQR_line_MHz": 1.54}, "La": {"Vzz_1e21_V_per_m2": -3.7, "asymmetry": 0.0, "isotope": "139La", "quadrupole_coupling_size_MHz": 18.4, "highest_NQR_line_MHz": 3.95}, "In1": {"Vzz_1e21_V_per_m2": 2.69, "asymmetry": 0.0, "Vzz_axis": "along c (along its bonds to Ba and Sr)", "isotope": "115In", "quadrupole_coupling_size_MHz": 50.2, "highest_NQR_line_MHz": 8.36}, "In2": {"Vzz_1e21_V_per_m2": -2.53, "asymmetry": 0.0, "Vzz_axis": "along c (along its bonds to La and Sr)", "isotope": "115In", "quadrupole_coupling_size_MHz": 47.2, "highest_NQR_line_MHz": 7.86}}}, "structure": {"cell": {"a": 5.76, "c": 28.407}, "sites": [["Ba", "3a", 0, 0, 0], ["Sr", "6c", 0, 0, 0.2508], ["La", "3b", 0, 0, 0.5], ["In", "6c", 0, 0, 0.127], ["In", "6c", 0, 0, 0.3815]], "relaxed_in": "r²SCAN", "starting_structure": "a calculated one from the Alexandria database"}, "ground_state": {"method": "r²SCAN", "program": "dft", "energy_above_hull_meV_per_atom": 44, "magnetic_order": "none"}, "notes_on_the_results": {"notes": ["By Löwdin's projections, In1's p orbital along the axis of Vzz holds 0.68 electrons, and the two across it 0.72 each on average; In2's p orbital along the axis of Vzz holds 0.73 electrons, and the two across it 0.70 each on average. These counts move charge from anions to cations, so they compare only between sites with like neighbours, and to about 0.03 electron. In our tests an imbalance of under 0.2 electron followed the gradient poorly.", "At Ba, Sr and La, a coarser mesh of k-points may change the gradient by up to a quarter, or by 0.04 × 10²¹ V/m² where it is small."]}, "run_times": {"this_property": ["r²SCAN single point with electric field gradients, 2 runs (8 atoms): 9 s (1,372 k-points) and 15 s (864 k-points) on 16 vCPUs (AMD EPYC).", "r²SCAN single point (8 atoms, 392 k-points): 25 s on 4 vCPUs (AMD EPYC).", "Together these used 8.1 vCPU-minutes."]}}